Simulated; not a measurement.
{"formula": "Cu5Au2Ga", "space_group": "I4/mmm", "property": "Mössbauer parameters", "of": {"nucleus": "197Au"}, "method": {"name": "r²SCAN", "program": "dft", "known_error": "Those of linear gold(I) were 11 to 38% too small, and those of square-planar gold(III) up to 1.9 mm/s off, most of all where the measured one is near zero."}, "notes": ["Spin–orbit coupling is left out, which can move the gradients at and beside Au. In our tests it moved some heavy elements' by next to nothing, and Bi's in Bi₂Se₃ by over half."], "structure": {"cell": {"a": 4.241, "c": 11.877}, "sites": [["Cu", "2a", 0, 0, 0], ["Cu", "8g", 0, 0.5, 0.1121], ["Au", "4e", 0, 0, 0.2479], ["Ga", "2b", 0, 0, 0.5]], "relaxed_in": "r²SCAN", "starting_structure": "a calculated one from the Alexandria database"}, "values": {"sites": {"Au": {"isomer_shift_mm_per_s": null, "quadrupole_splitting_mm_per_s": -0.03}}}, "ground_state": {"method": "r²SCAN", "program": "dft", "energy_above_hull_meV_per_atom": 23, "magnetic_order": "none"}, "notes_on_the_results": {"notes": ["The parameters are for atoms at rest. Velocities are for the γ ray of 77.3 keV. The splitting has the sign of eQVzz, for the ground level's tabulated quadrupole moment Q of +547 mb (Stone, IAEA, INDC(NDS)-0833, 2021).", "At Au the isomer shift comes out as +1.51 mm/s.", "At Au, a coarser mesh of k-points changes the quadrupole splitting by 0.01 mm/s.", "So its gradient, in 10²¹ V/m², isn't given as a value: Vzz = −0.27 along c (towards a neighbouring Cu) and η = 0.", "By Löwdin's projections in the DFT code, Au's d orbitals hold 9.75 electrons, and dxy + dx²−y² − (dxz + dyz)/2 − dz² is +0.02, with z along the axis of Vzz. These counts move charge from anions to cations, so they compare only between sites with like neighbours, and to about 0.03 electron. A positive imbalance makes Vzz more positive, but uneven p orbitals, which aren't counted, often outweigh it.", "The isomer shift is against a source in Pt, from the density at the nucleus by a straight line that is fitted to the measured shifts of 12 sites. It misses those by nearly a fifth of their range, so the shift isn't given as a value."]}, "run_times": {"this_property": ["r²SCAN single point with electric field gradients (8 atoms, 4,000 k-points): 42 s on 4 vCPUs (Intel Xeon).", "r²SCAN single point with electric field gradients on a coarser k-mesh as a check (8 atoms, 1,728 k-points): 49 s on 4 vCPUs (Intel Xeon).", "r²SCAN single point (8 atoms, 864 k-points): 34 s on 4 vCPUs (AMD EPYC).", "Together these used 8.3 vCPU-minutes."]}}